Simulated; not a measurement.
{"formula": "AlTeBr", "space_group": "C2/m", "property": "band gap", "method": {"name": "HSE06, without phonons or spin–orbit coupling, but for the values that name the coupling", "program": "dft", "known_error": "In our tests on 150 semiconductors to which it gave 1 to 4 eV, HSE06 missed the measured gap by 0.3 eV on average, and was up to about 1 eV too narrow in ionic ones."}, "notes": ["The change that spin–orbit coupling makes to the gap is from HSE06 made self-consistent with it.", "In our tests on 16 gaps under 4 eV, HSE06 with the coupling was 0.2 eV narrower than measured on average, and it can be 1 eV narrower in an ionic crystal.", "Coordinates of k are in the reciprocal axes of the conventional cell."], "caution": "The crystal's structure or ground state is in some doubt; see the notes after the results.", "structure": {"cell": {"a": 15.262, "b": 4.056, "c": 6.439, "beta": 93.24}, "sites": [["Al", "4i", 0.1672, 0, 0.0401], ["Te", "4i", 0.3289, 0, 0.2245], ["Br", "4i", 0.0613, 0, 0.2737]], "relaxed_in": "r²SCAN+rVV10", "starting_structure": "a calculated one from the Open Quantum Materials Database"}, "values": {"band_gap_eV": 2.91, "gap_type": "indirect", "valence_top_at": "Γ", "conduction_bottom_at": "zone-boundary point k = (0, 0, 0.5)", "least_direct_gap_eV": 3.06, "least_direct_gap_at": "zone-boundary point k = (0, 0, 0.5)", "band_gap_with_spin_orbit_eV": 2.67, "least_direct_gap_with_spin_orbit_eV": 2.93}, "ground_state": {"method": "r²SCAN+rVV10", "program": "dft", "energy_above_hull_meV_per_atom": 17, "band_gap_eV": 2.54, "band_gap_with_spin_orbit_eV": 2.31, "magnetic_order": "none"}, "notes_on_the_results": {"notes": ["The remaining notes are on the crystal's structure and ground state.", "The crystal's relaxation moved far from the starting structure.", "The crystal lies 17 meV per atom above another structure of this formula, one from Alexandria in space group Pnnm."]}, "run_times": {"this_property": ["HSE06 single point (6 atoms, 48 k-points): 9 s on 16 vCPUs (AMD EPYC).", "HSE06 single point with band energies (6 atoms, 25 k-points, bands at 1 k-point): 8 s on 16 vCPUs (AMD EPYC).", "HSE06+SOC single point with band energies (6 atoms, 25 k-points, bands at 1 k-point): 35 s on 16 vCPUs (AMD EPYC).", "Together these used 14 vCPU-minutes."]}}